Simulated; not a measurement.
{"material": "amorphous Sb₅₁Se₄₉", "family": "selector and phase-change alloys", "design": {"base": "Sb", "second": "Se", "second_percent": 49, "third": null, "third_percent": 0, "fourth": null, "fourth_percent": 0}, "nominal_atomic_percent": {"Sb": 51.0, "Se": 49.0}, "method": "One cell of this glass, which learned potentials quenched from the melt and DFT then relaxed. One cell's values scatter about the glass's. The melts were cooled under a load, which was chosen to bring six trial glasses near their measured densities. So fast a quench leaves more disorder than a real glass has, and the composition may really crystallise or unmix. VASP then calculated the cells in r²SCAN+rVV10 at one k-point, without spin. A cell counts as relaxed if no force is over 0.15 eV/Å. A learned potential proposes how the ions follow a strain or a field, and directions in which it slides are pinned. That can leave one cell's modulus a fifth too high. The moduli are Voigt's averages, an upper bound. Neighbours are counted within 0.4 Å of the sum of their covalent radii but not across four-membered rings, and their means are over the atoms. The mean bond length averages each kind of bond's median. The formation energy is from the elements' crystals and molecules, whose runs had their own cutoff and k-meshes, with no correction. The electrons' responses are plain r²SCAN's. The spectrum is of independent electrons on a finer mesh, with the empty bands raised by HSE06's shift. Tauc's line is fitted where α is 100,000 to 400,000 per cm. The index is at 1550 nm, from that spectrum alone. The index leaves out the defects' absorption, below the Tauc gap or under 0.25 eV in r²SCAN. A nearly gapless cell's index can be a fifth from the others'.", "check_against_measurements": {"summary": "Against measurements on chalcogenide films and glasses, this method's mean error, and its root-mean-square error in a change, were: density 3% low and 4% (32 cases, and 1 with no value); Young's modulus 14% low and 20% (32 cases); index 7% high and 11% (18 cases); dielectric constant κ 4% high and 24% (8 cases, and 2 with no value); Tauc gap 22% low and 29% (27 cases). Over amorphous materials of all sorts, they were 1% high and 2% for 50 bond lengths, and 1% high and 13% for 53 coordination numbers. Between like materials the Tauc gap did no better than predicting no change. There were too few cases to judge dielectric constant κ. No formation energy or thermal conductivity was compared.", "properties": {"density": {"bar": "met", "least_change_taken_as_resolved": "10%"}, "Young's modulus": {"bar": "missed, with an error in a change of 20%, against a bar of 13% and 44% for predicting no change", "least_change_taken_as_resolved": "22%"}, "refractive index": {"bar": "missed, with an error in a change of 11%, against a bar of 3.5% and 22% for predicting no change", "least_change_taken_as_resolved": "13%"}, "mean bond length": {"bar": "missed, with an error in a change of 2.7% among films, against a bar of 2% and 22% for predicting no change", "least_change_taken_as_resolved": "4%"}, "mean coordination number": {"bar": "missed, with an error in a change of 13% (15% among films), against a bar of 10% and 69% for predicting no change", "least_change_taken_as_resolved": "17%"}}, "failed": {"Tauc gap, between like materials": "an error in a change of 29%, against a bar of 9% and 24% for predicting no change"}}, "atoms_in_the_cell": {"Sb": 50, "Se": 48}, "density_g_per_cm3": 5.54, "youngs_modulus_gpa": 25.391, "mean_coordination": 2.816, "mean_bond_length_angstrom": 2.72, "formation_energy_ev_per_atom": -0.129, "static_dielectric_constant": 40.414, "refractive_index": 4.233, "tauc_gap_ev": 0.819, "bulk_modulus_gpa": 21.563, "shear_modulus_gpa": 9.738, "electronic_dielectric_constant": 15.197, "hse06_gap_between_levels_at_gamma_ev": 0.79, "failures": [], "structure_from_the_learned_potential": {"cubic_cell_side_angstrom": 14.216, "positions_angstrom": {"Sb": [[1.131, 1.94, 1.996], [13.858, 8.199, 6.857], [13.533, 12.291, 6.577], [1.336, 12.416, 8.638], [3.132, 0.205, 0.848], [10.798, 0.801, 12.034], [4.112, 7.846, 5.641], [12.386, 3.143, 10.524], [9.331, 14.073, 2.44], [4.684, 6.708, 0.573], [7.096, 4.066, 4.118], [1.58, 12.029, 1.465], [12.136, 7.048, 2.63], [4.772, 2.978, 13.933], [9.588, 7.102, 6.757], [0.094, 1.262, 9.392], [11.866, 11.414, 8.822], [4.855, 0.084, 3.671], [8.787, 10.343, 12.991], [1.368, 2.258, 4.902], [4.813, 3.251, 7.302], [12.956, 5.661, 5.824], [7.132, 13.705, 5.397], [3.127, 9.172, 10.238], [11.051, 3.332, 3.49], [4.573, 10.245, 13.682], [1.673, 0.326, 12.5], [13.761, 4.883, 8.632], [8.87, 0.873, 9.912], [9.709, 5.395, 10.336], [4.812, 13.383, 8.635], [9.469, 13.057, 13.86], [10.242, 6.699, 0.445], [2.931, 4.138, 1.629], [1.254, 5.167, 4.498], [1.023, 5.321, 14.035], [11.695, 11.185, 1.449], [2.337, 8.356, 3.44], [6.922, 0.216, 13.449], [12.346, 0.598, 7.364], [13.815, 11.236, 12.295], [13.141, 7.725, 11.348], [13.946, 9.233, 1.756], [9.819, 10.948, 4.877], [3.443, 3.609, 11.38], [12.014, 3.126, 0.049], [3.167, 12.28, 5.008], [7.992, 11.109, 9.036], [7.413, 8.14, 3.512], [5.855, 6.596, 10.969]], "Se": [[2.727, 14.17, 7.138], [4.521, 7.418, 8.915], [6.485, 8.541, 0.223], [9.073, 2.272, 4.764], [14.012, 9.903, 9.872], [4.366, 2.482, 4.674], [5.692, 12.279, 0.544], [8.16, 6.997, 8.993], [6.898, 4.631, 6.64], [1.542, 3.211, 8.28], [9.559, 12.704, 7.708], [2.124, 11.929, 12.098], [3.845, 10.419, 2.903], [13.51, 4.726, 1.826], [5.388, 10.187, 11.187], [7.669, 8.748, 6.078], [11.091, 9.286, 13.545], [0.373, 9.573, 4.745], [11.619, 6.814, 9.258], [7.287, 1.325, 1.568], [9.837, 10.157, 10.637], [5.854, 11.86, 6.694], [9.771, 4.001, 1.081], [11.839, 5.648, 12.904], [8.474, 2.36, 12.088], [0.923, 6.388, 10.263], [12.648, 13.26, 10.659], [3.592, 6.682, 12.371], [10.115, 9.222, 2.905], [2.708, 5.875, 6.577], [5.812, 4.08, 10.189], [0.604, 3.177, 12.645], [6.34, 1.178, 7.89], [11.83, 1.281, 2.07], [10.334, 3.409, 8.706], [0.619, 8.87, 13.506], [6.485, 4.96, 0.04], [5.256, 6.475, 3.72], [7.67, 11.904, 3.458], [13.521, 13.044, 0.384], [11.392, 9.185, 6.695], [3.759, 0.986, 11.043], [11.639, 12.541, 3.882], [12.929, 2.323, 5.52], [2.989, 10.456, 7.964], [0.941, 13.043, 3.775], [8.922, 6.012, 3.778], [7.237, 13.037, 10.67]]}}, "structure_relaxed_by_dft": {"cubic_cell_side_angstrom": 14.36, "positions_angstrom": {"Sb": [[1.17, 2.054, 1.94], [14.093, 8.325, 6.907], [13.712, 12.36, 6.584], [1.361, 12.538, 8.685], [3.117, 0.299, 0.773], [10.66, 0.965, 12.407], [4.119, 7.885, 5.769], [12.389, 3.058, 10.461], [9.46, 14.325, 2.552], [4.786, 6.82, 0.481], [7.215, 4.164, 4.189], [1.587, 12.254, 1.379], [12.257, 7.134, 2.555], [4.813, 3.026, 13.947], [9.761, 7.145, 6.879], [14.319, 1.173, 9.378], [11.959, 11.539, 8.805], [4.958, 14.357, 3.711], [8.891, 10.492, 12.984], [1.507, 2.216, 4.871], [4.802, 3.266, 7.357], [13.262, 5.667, 6.041], [7.168, 13.944, 5.596], [3.205, 9.323, 10.409], [11.266, 3.352, 3.642], [4.653, 10.378, 13.916], [1.559, 0.407, 12.641], [13.933, 4.907, 8.817], [8.955, 0.774, 10.058], [9.802, 5.361, 10.365], [4.791, 13.528, 8.762], [9.598, 13.173, 14.111], [10.331, 6.708, 0.399], [3.08, 4.177, 1.584], [1.415, 5.174, 4.721], [1.158, 5.469, 14.187], [11.842, 11.214, 1.473], [2.398, 8.378, 3.521], [6.903, 14.275, 13.813], [12.427, 0.532, 7.25], [13.771, 11.502, 12.307], [13.108, 7.928, 11.461], [14.1, 9.213, 1.6], [9.945, 11.037, 4.892], [3.37, 3.677, 11.46], [12.217, 3.246, 0.119], [3.265, 12.289, 5.028], [8.077, 11.235, 9.091], [7.485, 8.196, 3.677], [5.948, 6.542, 11.073]], "Se": [[2.757, 14.291, 7.212], [4.817, 7.782, 9.088], [6.6, 8.648, 0.037], [9.186, 2.268, 4.777], [14.06, 10.077, 10.008], [4.397, 2.407, 4.698], [5.974, 12.19, 0.86], [8.214, 6.951, 9.086], [6.992, 4.536, 6.749], [1.501, 3.196, 8.428], [9.642, 12.793, 7.701], [1.955, 12.171, 12.224], [4.009, 10.42, 3.1], [13.724, 4.897, 1.846], [5.267, 10.69, 11.409], [7.814, 8.859, 6.208], [11.12, 9.382, 13.69], [0.34, 9.579, 4.668], [11.644, 6.777, 9.198], [7.404, 1.338, 1.586], [9.996, 10.265, 10.665], [5.929, 12.026, 6.856], [9.963, 4.066, 1.126], [11.98, 5.711, 13.011], [8.408, 2.303, 12.16], [0.795, 6.554, 10.397], [12.585, 13.441, 10.617], [3.611, 6.706, 12.447], [10.137, 9.34, 2.857], [2.842, 5.868, 6.824], [5.806, 4.095, 10.191], [0.698, 3.389, 12.735], [6.312, 1.188, 8.066], [12.011, 1.368, 2.138], [10.414, 3.332, 8.718], [0.441, 9.008, 13.407], [6.522, 5.014, 14.295], [5.316, 6.495, 3.874], [7.805, 12.175, 3.646], [13.646, 13.19, 0.495], [11.593, 9.191, 6.641], [3.647, 1.023, 11.161], [11.738, 12.631, 3.839], [13.135, 2.402, 5.576], [2.977, 10.528, 8.063], [1.06, 13.121, 3.783], [9.05, 6.089, 3.877], [7.359, 13.116, 10.807]]}}, "run_times": ["melt and quench on a learned NEP in LAMMPS, and an anneal on PET-MAD-S 1.6, 6 runs (98 to 102 atoms): 981 to 1,032 s each on 4 vCPUs (AMD EPYC).", "r²SCAN+rVV10 relaxation in VASP, 6 runs (98 to 102 atoms): 551 to 1,735 s each on 16 vCPUs (AMD EPYC).", "r²SCAN response to a field in VASP, 3 runs (98 to 102 atoms): 1,945 to 3,899 s each on 16 vCPUs (AMD EPYC).", "r²SCAN+rVV10 force constants in VASP, 3 runs (98 to 102 atoms): 351 to 655 s each on 16 vCPUs (AMD EPYC, Intel Xeon).", "r²SCAN+rVV10 elastic constants in VASP, 6 runs (98 to 102 atoms): 461 to 1,263 s each on 16 vCPUs (AMD EPYC, Intel Xeon).", "HSE06 levels in VASP, 4 runs (98 to 102 atoms): 145 to 247 s each on 16 vCPUs (AMD EPYC, Intel Xeon).", "r²SCAN optical spectrum in VASP, 4 runs (98 to 102 atoms): 449 to 652 s each on 16 vCPUs (AMD EPYC).", "r²SCAN response to a field in VASP, with no result: 4,957 s on 16 vCPUs (AMD EPYC)."]}